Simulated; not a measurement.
{"formula": "ZnTeI", "space_group": "C2/m", "property": "refractive index and optical absorption", "method": {"name": "r²SCAN+rVV10 by independent particles, moved to HSE06's gap, without excitons, local fields, phonons or spin–orbit coupling", "program": "dft", "known_error": "In our tests on 54 crystals with direct gaps over 1.2 eV, it missed the refractive index measured below the gap by 3% on average, while Abbe numbers were about a quarter too high, and absorption near the edge was often only half the measured."}, "notes": ["Local fields would lower the index and the absorption most for light polarised perpendicular to its layers. In our tests on four layered semiconductors, that index less the one within the layers was 0.2 to 0.6 too high, so a large birefringence may be half the real one, and a small one many times too small or of the wrong sign. If p, d or f levels of Te and I form a band edge, spin–orbit coupling mixes them, which can brighten a weak or forbidden transition, though not one that parity forbids, and can shrink the spread between polarisations.", "The onsets share the error of HSE06's gap. In our tests on 150 semiconductors to which it gave 1 to 4 eV, HSE06 missed the measured gap by 0.3 eV on average, and was up to about 1 eV too narrow in ionic ones.", "Coordinates of k are in the reciprocal axes of the conventional cell.", "The remaining notes are on the crystal's structure and ground state.", "The gap in r²SCAN+rVV10 is typically 20 to 30% too narrow, by our tests."], "caution": "Some of these results are doubtful; see the notes after them.", "values": {"refractive_index_at_long_wavelengths": 2.51, "electronic_permittivity": 6.28, "refractive_index_at_589_nm": 2.73, "refractive_index_at_589_nm_by_polarisation": {"at 34° from c": 2.49, "along b": 2.56, "at 40° from a": 3.09}, "birefringence_at_long_wavelengths": 0.434, "birefringence_at_589_nm": 0.597, "abbe_number": null, "onset_of_direct_absorption_at_1_per_μm_eV": 2.69, "onset_above_band_gap_eV": 0.78, "onset_of_direct_absorption_at_10_per_μm_eV": 3.29, "direct_absorption_at_589_nm_per_μm": 0.039, "efficiency_of_an_ideal_solar_cell_0.5_μm_thick_by_direct_absorption_percent": 8.5}, "structure": {"cell": {"a": 12.722, "b": 4.239, "c": 7.41, "beta": 95.77}, "sites": [["Zn", "4i", 0.0553, 0, 0.2907], ["Te", "4i", 0.401, 0, 0.9004], ["I", "4i", 0.1444, 0, 0.6299]], "relaxed_in": "r²SCAN+rVV10", "starting_structure": "a calculated one from the Alexandria database"}, "ground_state": {"method": "r²SCAN+rVV10", "program": "dft", "energy_above_hull_meV_per_atom": 28, "magnetic_order": "none"}, "notes_on_the_results": {"notes": ["Every transition is moved up by 0.53 eV, which makes the least direct gap 2.04 eV, as in HSE06. The band gap in HSE06 is 1.90 eV, and without phonons nothing is absorbed between the two.", "The transition across r²SCAN+rVV10's least direct gap, at the zone-boundary point k = (1, 0, −0.5), is weak: its Kane energy 2|p|²/m is 0.03 eV, as a mean over polarisations. The first transition at that point whose mean Kane energy is 1 eV or more lies 1.92 eV higher.", "Direct absorption that is under 1 per μm, but can still matter in a thick piece, begins at the least direct gap of 2.04 eV.", "Some polarisation reaches 1 per μm at 2.30 eV, but from 2.48 to 2.66 eV none does, and only at 2.74 eV do they all. The first polarisation lies along b and the last perpendicular to the bc plane, 90° apart. In between, the strongest absorption falls back to 0.71 per μm, at 2.62 eV.", "Up to 9 eV, the mean ε₂, smoothed by 0.1 eV, has peaks of 12 at 4.0 eV, 8.0 at 5.8 eV and 7.7 at 7.3 eV.", "Light of 589 nm lies above the direct gap, so the index there is the real part of a complex one, which we haven't tested and which can change fast with the wavelength. The mean index rises by 0.2122 from 656 to 486 nm, for an Abbe number of 8.2, which doesn't count, since the crystal absorbs at or near those wavelengths.", "Sunlight (AM1.5G) offers 16.9 mA/cm² above the band gap of 1.90 eV, of which a film 500 nm thick on a mirror, with no reflection at its front, absorbs 5.8 by direct transitions. With only the radiative loss of a perfect absorber with that gap, a film's efficiency would be 8.5%.", "Spin–orbit coupling, which is left out, narrows the least direct gap by 0.09 eV, and may move the onsets by as much.", "A weaker band lies below the main absorption, and the onset at 1 per μm may be either's."]}, "run_times": {"this_property": ["HSE06 single point with band energies (6 atoms, 80 k-points, bands at 4 k-points): 26 s on 16 vCPUs (Intel Xeon).", "r²SCAN+rVV10 single point with independent-particle optics (6 atoms, 96 k-points, 80 bands, k·p interpolation between the k-points): 67 s on 4 vCPUs (Intel Xeon).", "r²SCAN+rVV10 single point with independent-particle optics (6 atoms, 96 k-points, 1 k-point for the optics, 13 empty bands): 35 s on 4 vCPUs (Intel Xeon).", "Together these used 14 vCPU-minutes."]}}